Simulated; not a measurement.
{"series": "Capture at the levels of S_C–Si_C in diamond", "what_changes": "the charge", "about": "These values are gathered from the members' own records, and the series may have further members that aren't given here. A pair of members is compared in the methods that have both. The methods disagree on it if two put it in opposite orders, each by more than any stated margin, and it's otherwise too close to tell if one is within that margin. Signs are counted likewise. A percentage is null where the mean size is within the margin. Agreement between methods doesn't show that they're right.", "quantities": [{"quantity": "the level above the valence band, in eV", "methods_and_checks": ["DFT, in supercells of 120 to 224 sites, with the screened hybrid HSE06, r²SCAN with 1/ε∞ of exact exchange (DD-r²SCAN), the middle-range hybrid HISS and plain r²SCAN. Each has its own band edges and its own curves, along the line between the two charges' minima. A small v is a vacancy. HSE06's levels passed their lab check, missing 55 measured ones, mostly in Si, Ge and GaN, by 0.13 eV on average (10% of the gap), while HISS's and r²SCAN's failed it. HSE06's differences within a host missed by 0.14 eV, nearly their own mean size, its only three in oxides were about 0.4 eV too shallow, and no gate oxide or silicon nitride was checked."], "members": [{"member": "(+2/+1)", "note": "Its own record has further notes.", "HSE06": 2.53, "DD-r²SCAN": 2.63, "HISS": 2.93, "r²SCAN": 1.99}, {"member": "(+1/0)", "note": "Its own record has further notes.", "HSE06": 3.37, "DD-r²SCAN": 3.59, "HISS": 3.89, "r²SCAN": 2.87}, {"member": "(0/-1)", "note": "Its own record has further notes.", "HSE06": 5.04, "DD-r²SCAN": 5.11, "HISS": 5.57, "r²SCAN": 4.34}], "agreement": {"margin": 0.03, "all methods": {"on_each_member's_sign": {"agree": 3, "disagree": 0}, "on_each_pair's_order": {"agree": 3, "disagree": 0}}, "DD-r²SCAN against HSE06": {"on_each_member's_sign": {"agree": 3, "disagree": 0}, "on_each_pair's_order": {"agree": 3, "disagree": 0}, "mean_difference": 0.13, "mean_absolute_difference_as_percent_of_the_mean_size": 3.6, "mean_absolute_difference_in_changes_between_members_as_percent_of_their_mean_size": 6.0}, "HISS against HSE06": {"on_each_member's_sign": {"agree": 3, "disagree": 0}, "on_each_pair's_order": {"agree": 3, "disagree": 0}, "mean_difference": 0.483, "mean_absolute_difference_as_percent_of_the_mean_size": 13.3, "mean_absolute_difference_in_changes_between_members_as_percent_of_their_mean_size": 5.2}, "r²SCAN against HSE06": {"on_each_member's_sign": {"agree": 3, "disagree": 0}, "on_each_pair's_order": {"agree": 3, "disagree": 0}, "mean_difference": -0.58, "mean_absolute_difference_as_percent_of_the_mean_size": 15.9, "mean_absolute_difference_in_changes_between_members_as_percent_of_their_mean_size": 8.0}}}, {"quantity": "the mean of the two charges' relaxation energies, in eV", "methods_and_checks": ["DFT, in supercells of 120 to 224 sites, with the screened hybrid HSE06, r²SCAN with 1/ε∞ of exact exchange (DD-r²SCAN), the middle-range hybrid HISS and plain r²SCAN. Each has its own band edges and its own curves, along the line between the two charges' minima. A small v is a vacancy. These missed their lab check: 20 in HSE06, mostly in GaN, were too large by 0.17 eV on average (53% of their mean), as an offset and not a factor, though changes within a host were good to 28%."], "members": [{"member": "(+2/+1)", "note": "Its own record has further notes.", "HSE06": 0.69, "DD-r²SCAN": 0.69, "HISS": 0.75, "r²SCAN": 0.62}, {"member": "(+1/0)", "note": "Its own record has further notes.", "HSE06": 0.52, "DD-r²SCAN": 0.52, "HISS": 0.57, "r²SCAN": 0.47}, {"member": "(0/-1)", "note": "Its own record has further notes. r²SCAN's rests on an extended curve.", "HSE06": 0.64, "DD-r²SCAN": 0.69, "HISS": 0.8, "r²SCAN": 0.55}], "agreement": {"margin": 0.03, "all methods": {"on_each_member's_sign": {"agree": 3, "disagree": 0}, "on_each_pair's_order": {"agree": 2, "disagree": 1}}, "DD-r²SCAN against HSE06": {"on_each_member's_sign": {"agree": 3, "disagree": 0}, "on_each_pair's_order": {"agree": 2, "disagree": 0, "too_close_to_tell": 1}, "mean_difference": 0.0167, "mean_absolute_difference_as_percent_of_the_mean_size": 2.7, "mean_absolute_difference_in_changes_between_members_as_percent_of_their_mean_size": 29.4}, "HISS against HSE06": {"on_each_member's_sign": {"agree": 3, "disagree": 0}, "on_each_pair's_order": {"agree": 2, "disagree": 1}, "mean_difference": 0.09, "mean_absolute_difference_as_percent_of_the_mean_size": 14.6, "mean_absolute_difference_in_changes_between_members_as_percent_of_their_mean_size": 64.7}, "r²SCAN against HSE06": {"on_each_member's_sign": {"agree": 3, "disagree": 0}, "on_each_pair's_order": {"agree": 3, "disagree": 0}, "mean_difference": -0.07, "mean_absolute_difference_as_percent_of_the_mean_size": 11.4, "mean_absolute_difference_in_changes_between_members_as_percent_of_their_mean_size": 23.5}}}]}